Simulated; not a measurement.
{"formula": "FeIn2Te3Se", "space_group": "P1", "property": "electric field gradients and quadrupole couplings", "method": {"name": "r²SCAN+rVV10", "program": "dft", "known_error": "In our tests on 74 crystals, none a known magnet or with a U, 83 quadrupole couplings lay typically 10% from the measured ones, but small ones can be far off, and in four salts with nearly degenerate d orbitals Fe's Mössbauer splittings were mostly 1.6 to 3 times too large."}, "notes": ["The gradients are for atoms at rest. Vzz is the tensor's principal value of largest size. A coupling is the size of eQVzz/h, for the isotope's tabulated quadrupole moment Q (Stone, IAEA, INDC(NDS)-0833, 2021). A site's number counts its element's sites in the structure's order.", "Spin–orbit coupling is left out, which can move the gradients at and beside In and Te. In our tests it moved some heavy elements' by next to nothing, and Bi's in Bi₂Se₃ by over half.", "The gradients are those of the magnetic state, whose order, uneven filling of the orbitals or slight distortion can give a site a gradient or an asymmetry that the structure's symmetry forbids. Where it makes a site's atoms differ, the largest is given. An NQR line leaves out the hyperfine field of that order, which would split it.", "The remaining notes are on the crystal's structure and ground state.", "Without a U, the gap in r²SCAN+rVV10 of a compound with moments on an open d shell can be several times too narrow.", "r²SCAN+rVV10 can choose the wrong magnetic order, or give one to a crystal that really has none."], "caution": "Some of these results are doubtful; see the notes after them.", "structure": {"cell": {"a": 6.067, "b": 6.12, "c": 7.366, "alpha": 65.58, "beta": 65.7, "gamma": 89.4}, "sites": [["Fe", "1a", 0, 0, 0], ["In", "1a", 0.5169, 0.4737, 0.0131], ["In", "1a", 0.7634, 0.2353, 0.5243], ["Te", "1a", 0.1381, 0.0617, 0.2735], ["Te", "1a", 0.3569, 0.8518, 0.7466], ["Te", "1a", 0.6141, 0.6401, 0.2778], ["Se", "1a", 0.9127, 0.3695, 0.7579]], "relaxed_in": "r²SCAN+rVV10", "starting_structure": "a calculated one from the Open Quantum Materials Database"}, "values": {"sites": {"Fe": {"Vzz_1e21_V_per_m2": 14.0, "asymmetry": 0.62}, "In1": {"Vzz_1e21_V_per_m2": -2.27, "asymmetry": 0.23, "Vzz_axis": "at 83° to its shortest bond (to Se)", "isotope": "115In", "quadrupole_coupling_size_MHz": 42.4, "highest_NQR_line_MHz": 7.03}, "In2": {"Vzz_1e21_V_per_m2": -1.67, "asymmetry": 0.97, "Vzz_axis": "at 68° to its shortest bond (to Se)", "isotope": "115In", "quadrupole_coupling_size_MHz": 31.1, "highest_NQR_line_MHz": 4.77}, "Te1": {"Vzz_1e21_V_per_m2": -29.6, "asymmetry": 0.5}, "Te2": {"Vzz_1e21_V_per_m2": -29.4, "asymmetry": 0.4}, "Te3": {"Vzz_1e21_V_per_m2": -30.1, "asymmetry": 0.48}, "Se": {"Vzz_1e21_V_per_m2": -18.3, "asymmetry": 0.53}}}, "ground_state": {"method": "r²SCAN+rVV10", "program": "dft", "energy_above_hull_meV_per_atom": 51, "magnetic_order": "antiferromagnetic"}, "notes_on_the_results": {"notes": ["By Löwdin's projections, In1's p orbital along the axis of Vzz holds 0.60 electrons, and the two across it 0.56 each on average; In2's p orbital along the axis of Vzz holds 0.58 electrons, and the two across it 0.56 each on average. These counts move charge from anions to cations, so they compare only between sites with like neighbours, and to about 0.03 electron. In our tests an imbalance of under 0.2 electron followed the gradient poorly.", "Where the asymmetry is near 1, Vzz's sign and axis say little."]}, "run_times": {"this_property": ["r²SCAN+rVV10 single point with electric field gradients (14 atoms, 90 k-points, spin-polarised): 1.7 min on 16 vCPUs (AMD EPYC).", "r²SCAN+rVV10 single point (14 atoms, 90 k-points, spin-polarised): 2.0 min on 16 vCPUs (AMD EPYC).", "Together these used 59 vCPU-minutes."]}}